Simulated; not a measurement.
{"formula": "NaAg2VF8", "space_group": "Pm", "property": "magnetic ground state among collinear orders", "method": {"name": "r²SCAN+rVV10", "program": "dft", "known_error": "On insulators without a U in our tests, it told rightly whether a magnet has a net moment or is an antiferromagnet in 124 of 135, missed measured ordered moments by 0.4 μB on average, and gave an order to 9 of 22 that really have none. Its competing phases and elements may have used any of our builds. Put on one zero, their energies agreed within 0.13 meV per atom in nine of ten, but about one magnetic run in fifty ended in another state."}, "notes": ["r²SCAN+rVV10 puts Cu's and Ag's filled d levels too high, so such a compound's gap is typically 1 to 2 eV too narrow, and can close."], "caution": "Some of these results are doubtful; see the notes after them.", "structure": {"cell": {"a": 4.49, "b": 7.322, "c": 4.625, "beta": 94.07}, "sites": [["Na", "1a", 0, 0, 0], ["Ag", "2c", 0.4638, 0.1894, 0.5362], ["V", "1b", 0.9437, 0.5, 0.0442], ["F", "1a", 0.0168, 0, 0.4931], ["F", "1a", 0.5027, 0, 0.9477], ["F", "1b", 0.1989, 0.5, 0.3572], ["F", "1b", 0.6918, 0.5, 0.7276], ["F", "2c", 0.153, 0.3205, 0.8922], ["F", "2c", 0.7259, 0.3261, 0.1991]], "relaxed_in": "r²SCAN+rVV10", "starting_structure": "a calculated one from the Alexandria database"}, "values": {"magnetic_order": "none", "kind_of_order_is_decided_in_this_method": true, "net_moment_μB_per_formula_unit": 0.0}, "ground_state": {"method": "r²SCAN+rVV10", "program": "dft", "energy_above_hull_meV_per_atom": 49}, "notes_on_the_results": {"notes": ["The crystal's relaxation began in space group P2/m with 12 atoms in the primitive cell, and didn't keep that symmetry.", "The crystal's strongest bonds, judged by their lengths, formed layers before its relaxation, and now form a three-dimensional network.", "No lower state came from starting with parallel or opposed spins."]}}